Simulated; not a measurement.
{"formula": "Au2GeTe3", "space_group": "Imm2", "property": "band gap", "method": {"name": "HSE06, without phonons or spin–orbit coupling, but for the values that name the coupling", "program": "dft", "known_error": "In our tests HSE06 closed several narrow gaps, of up to 0.3 eV, and an optical one of 0.75 eV. A zero can also be false where the real crystal has a lower symmetry."}, "notes": ["The calculation keeps the crystal's symmetry, so it could miss a gap that needs orbitals or charges to order, or atoms to pair."], "values": {"band_gap_eV": 0.0, "band_gap_with_spin_orbit_eV": 0.0}, "structure": {"cell": {"a": 4.545, "b": 13.051, "c": 6.054}, "sites": [["Au", "4d", 0, 0.336, 0], ["Ge", "2a", 0, 0, 0.0261], ["Te", "2b", 0, 0.5, 0.2779], ["Te", "4d", 0, 0.1672, 0.2659]], "relaxed_in": "r²SCAN+rVV10", "starting_structure": "a calculated one from the Alexandria database"}, "ground_state": {"method": "r²SCAN+rVV10", "program": "dft", "energy_above_hull_meV_per_atom": 96, "band_gap_eV": 0.0, "band_gap_with_spin_orbit_eV": 0.0, "magnetic_order": "none"}, "notes_on_the_results": {"notes": ["The valence and conduction bands overlap, by at least 0.51 eV.", "When HSE06 is made self-consistent with spin–orbit coupling, any gap is still under 0.05 eV."]}, "run_times": {"this_property": ["HSE06 single point with band energies (6 atoms, 72 k-points, bands at 11 k-points): 41 s on 16 vCPUs (Intel Xeon).", "HSE06+SOC single point with band energies (6 atoms, 72 k-points, bands at 2 k-points): 7.8 min on 16 vCPUs (Intel Xeon).", "Together these used 2.3 vCPU-hours."]}}